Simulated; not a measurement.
{"formula": "KSn2(PO4)3", "space_group": "R-3", "property": "relaxed structure and formation energy", "method": {"name": "r²SCAN", "program": "dft", "known_error": "On oxides and halides in our tests, it missed measured formation enthalpies by 0.07 eV per atom and volumes by 1% on average. Its competing phases and elements may have used any of our builds. Put on one zero, their energies agreed within 0.13 meV per atom in nine of ten, but about one magnetic run in fifty ended in another state."}, "notes": ["A learned potential took the relaxation's first steps, and DFT finished it. No distortion of lower symmetry was looked for, except any that an order of spins or orbitals brings, so the crystal may be unstable against one.", "The values with spin–orbit coupling rest on a further run, with no atom moved. All the others leave it out.", "The hull is built from a list of measured and predicted phases of these elements, in the same method. Most of those were relaxed by a learned potential and then loosely by DFT, which in a few left the potential's cell as it was.", "A label such as K1 counts that element's sites, in the structure's order.", "The formation energy is relative to bcc K, grey Sn, black P (measured enthalpies usually start from red P or else from white P, which lies higher) and O₂ molecules.", "Our list of phases has no other structure of this formula, so none was compared.", "The gap in r²SCAN is typically 20 to 30% too narrow, by our tests."], "values": {"formation_energy_eV_per_atom": -2.293, "energy_above_hull_meV_per_atom": 0, "cohesive_energy_eV_per_atom": 5.16, "band_gap_eV": 4.63, "gap_is_direct": false, "least_direct_gap_eV": 4.65, "density_g_per_cm3": 3.9, "volume_Å3_per_atom": 13.27, "magnetic_order": "none", "formation_energy_with_spin_orbit_eV_per_atom": -2.29, "band_gap_with_spin_orbit_eV": 4.63, "least_direct_gap_with_spin_orbit_eV": 4.65, "dimensions_of_bonding": 3, "is_polar": false, "nearest_neighbours_Å": {"P–O": 1.53, "Sn–O": 2.02, "K–O": 2.7}, "neighbours": {"K1": "12 O (6 at 2.70 and 6 at 3.29 Å)", "K2": "12 O (6 at 2.87 and 6 at 3.42 Å) [6 more O at 3.84 Å]", "Sn1 and Sn2": "6 O at 2.02 to 2.05 Å [SnO₆ octahedron, angles 84 to 101°]", "P": "4 O (3 at 1.53 and 1 at 1.54 Å)", "O1 and O4": "1 P at 1.53 to 1.54 Å, 1 Sn at 2.02 to 2.04 Å (P–O–Sn 136 to 150°) and 1 K at 3.29 to 3.42 Å", "O2 and O3": "1 P at 1.53 Å, 1 Sn at 2.04 to 2.05 Å (P–O–Sn 139 to 145°) and 1 K at 2.70 to 2.87 Å"}, "shortest_distances_of_other_pairs_Å": {"K–Sn": 3.5, "K–P": 3.57}, "lowest_mixture_of_other_formulas": [{"formula": "SnP2O7", "space_group": "P-1", "share_of_atoms": 0.556, "formation_energy_eV_per_atom": -2.238, "structure_is_from": "the Materials Project"}, {"formula": "KSnO(PO4)", "space_group": "Pna2_1", "share_of_atoms": 0.444, "formation_energy_eV_per_atom": -2.276, "structure_is_from": "the Materials Project"}], "energy_above_that_mixture_meV_per_atom": -38}, "measured": ["Measured at an unlisted temperature: a = 8.338 Å and c = 23.551 Å (Zhang, Acta Crystallographica E, 2011; COD 2230978). The relaxed volume is 1.1% larger. In the measured cell, the relaxed fractional coordinates put every atom within 0.03 Å of its measured place.", "Measured: density 3.9443 g/cm³ (NASICON type, single crystal, 298 K, X-ray density, single-crystal X-ray diffraction).", "Measured: volume 13.13 Å³/atom (296 K, diffraction)."], "structure": {"cell": {"a": 8.362, "c": 23.667}, "sites": [["K", "3a", 0, 0, 0], ["K", "3b", 0, 0, 0.5], ["Sn", "6c", 0, 0, 0.1478], ["Sn", "6c", 0, 0, 0.3462], ["P", "18f", 0.0002, 0.29, 0.2505], ["O", "18f", 0.0261, 0.2134, 0.1947], ["O", "18f", 0.032, 0.8298, 0.0926], ["O", "18f", 0.0762, 0.8582, 0.3995], ["O", "18f", 0.085, 0.8556, 0.7025]], "relaxed_in": "r²SCAN", "before_relaxation": {"source": "a measured one from the Crystallography Open Database", "space_group": "R-3", "cell": {"a": 8.338, "c": 23.551}, "sites": [["K", "3a", 0, 0, 0], ["K", "3b", 0, 0, 0.5], ["Sn", "6c", 0, 0, 0.1481], ["Sn", "6c", 0, 0, 0.3464], ["P", "18f", 0.0007, 0.29, 0.2505], ["O", "18f", 0.0264, 0.2121, 0.1951], ["O", "18f", 0.0283, 0.8266, 0.0929], ["O", "18f", 0.0732, 0.8565, 0.3994], ["O", "18f", 0.0816, 0.8525, 0.7023]]}}, "notes_on_the_results": {"notes": ["Through its 6 O, each Sn shares corners with 6 P. Through its 4 O, P shares corners with 4 Sn. That count leaves out K.", "The relaxed crystal is itself among the listed phases, one from the Materials Project, and the Materials Project or the COD lists a sample in its space group.", "No moments survive from a start with parallel spins.", "The band gap is indirect, from the zone-boundary point k = (0, 0.5, 1) to Γ. The least direct gap lies at Γ. Here k is in the reciprocal axes of the conventional cell."]}, "run_times": {"relaxation_and_ground_state": ["The learned potential PET-MAD, first guess at the structure, which DFT may not use (36 atoms): 16 s on 4 vCPUs (AMD EPYC).", "r²SCAN single point, 2 runs (36 atoms): 11 s (25 k-points, spin-polarised) and 14 s (98 k-points) on 16 vCPUs (AMD EPYC).", "r²SCAN single point (36 atoms, 16 k-points): 14 s on 4 vCPUs (AMD EPYC).", "r²SCAN relaxation (36 atoms, 25 k-points, 6 steps): 14 s on 16 vCPUs (AMD EPYC).", "r²SCAN single point with band energies, 2 runs (36 atoms, 25 k-points): 17 s (bands at 25 k-points) and 19 s (bands at 44 k-points) on 16 vCPUs (AMD EPYC).", "r²SCAN+SOC single point with band energies (36 atoms, 16 k-points, bands at 10 k-points): 28 s on 16 vCPUs (AMD EPYC).", "Together these used 29 vCPU-minutes."]}}